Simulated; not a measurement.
{"formula": "RbTmO2", "space_group": "R-3m", "property": "point defect", "of": {"defect": "O vacancy"}, "method": {"name": "DD-RSH-CAM supercell at one k-point, with the atoms held where r²SCAN left them after a search in PBEsol, and corrected for its size", "program": "VASP 6.6.1, with our DFT code for the band gap and the permittivities, and pydefect 0.10.1 for the correction", "known_error": "Seven anion vacancies' levels were 0.2 eV from measured ones on average."}, "notes": ["Charges from +2 to 0 were calculated, in a supercell of 48 atoms whose images lie 9.6 Å apart. There, at one mean-value k-point, away from Γ, VASP relaxed five defect structures with PBEsol, and then, with r²SCAN, the best at each charge that the defect held. A relaxation stops, often at its first step in the second functional, once it is predicted to gain under 4 meV more in the first or 8 meV in the second, and that gain is counted. One that runs out of steps may have up to 50 meV left. The size correction (after Kumagai and Oba) uses a static permittivity of 9.8 to 15.9 by axis.", "In our tests on nine oxides of Zn, Cd or main-group metals, DD-RSH-CAM's gap was always wider than the measured one, by 0.7 eV on average. So this gap may be too wide, and levels may lie nearer one edge or both than is given.", "The remaining notes are on the crystal's structure and ground state.", "Tm is calculated as trivalent, with its 4f electrons held in the core, so their moment and levels are left out. Its PAW file is pslibrary's, regenerated with an added f projector that was set by agreement with VASP.", "Tm's empty 4f level may really lie below the conduction band, and narrow the gap.", "The gap in r²SCAN is usually too narrow, unless a real 4f level lies inside it."], "caution": "Some of these results are doubtful; see the notes after them.", "structure": {"cell": {"a": 3.413, "c": 19.455}, "sites": [["Rb", "3a", 0, 0, 0], ["Tm", "3b", 0, 0, 0.5], ["O", "6c", 0, 0, 0.2244]], "relaxed_in": "r²SCAN", "starting_structure": "a measured one from the Crystallography Open Database"}, "values": {"host_band_gap_eV": 6.8, "stable_charges": [2, 1, 0], "further_charges_may_be_stable": true, "transition_levels": [{"charges": "+2/+1", "above_valence_band_eV": 3.71, "below_conduction_band_eV": 3.1}, {"charges": "+1/0", "above_valence_band_eV": 5.34, "below_conduction_band_eV": 1.46}]}, "ground_state": {"method": "r²SCAN", "program": "our DFT code", "energy_above_hull_meV_per_atom": 0, "magnetic_order_without_4f_moments": "none"}, "notes_on_the_results": {"notes": ["VASP then ran DD-RSH-CAM on three of the defect's structures and on the perfect cell, with the atoms held. Those are the states that were stable in r²SCAN or might become so, and the hybrid hasn't tested any other charge. The valence-band top is the perfect cell's highest level, moved by r²SCAN's step from its k-point to the true top, and the gap of 6.8 eV is DD-RSH-CAM's by our DFT code. The 4f electrons of Tm are held in the core, so any band edge, level or trapping that they would bring is left out. DD-RSH-CAM's share of exact exchange falls from 100% at short range to 29% at long range, which is the inverse of the crystal's electronic permittivity, and is half way between at 0.3 Å.", "As the Fermi level rises through the gap, the defect's charge goes from +2 to +1, then 0. (+2/+1) lies 3.71 eV above the valence-band top and 3.10 eV below the conduction-band bottom. (+1/0) lies 5.34 eV above the valence-band top and 1.46 eV below the conduction-band bottom. No negative state was found to be stable in the gap.", "Counting from the valence-band top, the study from r²SCAN's energies, in HSE06's gap of 5.2 eV, has (+2/+1) at 2.65 eV; (+1/0) at 4.22 eV. That puts (+2/+1) 2.51 eV and (+1/0) 0.94 eV below HSE06's conduction-band bottom.", "At a charge of +2, its 3 nearest Tm (at first 2.27 Å away) move about 0.25 Å outwards. At a charge of +1, with one unpaired electron and 83% of the atoms' spin on three Tm and three Rb, its 3 nearest Tm (at first 2.27 Å away) move about 0.15 Å outwards. At a charge of 0, its 3 nearest Tm (at first 2.27 Å away) move about 0.05 Å outwards.", "No run was made at a negative charge, since the search stops where PBEsol shows no level of the defect's own for more electrons, so such a state isn't ruled out.", "Another form of this crystal is 2 meV per atom lower, so this one may be unstable to a distortion that this supercell can't hold."]}, "run_times": {"this_property": ["Our DFT code, r²SCAN DFPT permittivity and Born charges with their ground state (4 atoms, 196 k-points, 256-point k-mesh for the field's response in a reduced basis, 672-point k-mesh for the sum of the electric susceptibility): 91 s on 4 vCPUs (AMD EPYC).", "Our DFT code, RPA@r²SCAN dielectric matrix at one q-point with its ground state (4 atoms, 16 k-points, 587 empty bands, 150 eV screening cutoff): 7 s on 4 vCPUs (Intel Xeon).", "Our DFT code, DD-RSH-CAM single point (4 atoms, 100 k-points): 10 s on 16 vCPUs (Intel Xeon).", "Our DFT code, DD-RSH-CAM's screened stand-in single point with band energies (4 atoms, 100 k-points, bands at 1 k-point): 16 s on 16 vCPUs (Intel Xeon).", "Our DFT code, r²SCAN single point (4 atoms, 196 k-points): 5 s on 4 vCPUs (Intel Xeon).", "Our DFT code, HSE06 single point with band energies (4 atoms, 100 k-points, bands at 1 k-point): 30 s on 16 vCPUs (Intel Xeon).", "Our DFT code, r²SCAN single point with band energies (4 atoms, 432 k-points, bands at 4 k-points): 6 s on 4 vCPUs (Intel Xeon).", "Our DFT code, r²SCAN DFPT Γ-point phonons, permittivity and Born charges with their ground state (4 atoms, 196 k-points, 256-point k-mesh for the field's response in a reduced basis, 672-point k-mesh for the sum of the electric susceptibility): 2.7 min on 4 vCPUs (Intel Xeon).", "pydefect, finite-size charge corrections, 7 runs: 2 to 3 s each on 4 vCPUs, summing to 15 s.", "Its runs, timed or not, include those on the perfect crystal, and the semilocal search for the defect's structures."]}}